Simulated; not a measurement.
{"series": "Selective deposition: each precursor, with no inhibitor, on two surfaces. The first is bare Ta(110), and the second is amorphous SiO₂ with 4.1 OH per nm²", "what_changes": "the precursor", "about": "These values are gathered from the members' own records, and the series may have further members that aren't given here. A pair of members is compared in the methods that have both. The methods disagree on it if two put it in opposite orders, each by more than any stated margin, and it's otherwise too close to tell if one is within that margin. Signs are counted likewise. A percentage is null where the mean size is within the margin. Agreement between methods doesn't show that they're right.", "quantities": [{"quantity": "log₁₀ of the precursor's uptake on the first surface over that on the second, at 250 °C", "methods_and_checks": ["Plane-wave PAW DFT, on periodic slabs. Learned potentials quenched any glass and proposed the poses and paths, and r²SCAN+rVV10 refined the lowest, so it gives the structures, bond lengths and charges. The other functionals' energies are single points on those structures, with hybrids only where the slab has a gap. A lower pose or path may exist, and only a few sorts of first reaction were searched. Rates are by transition-state theory, with the precursor at 10 Pa, and some vibrations only estimated. They can't exceed the collisions, so methods that reach that limit agree whatever their barriers. The precursor's uptake is how often an empty site gains it for at least a second. Where the bound molecule stays that long, every collision is assumed to count, less any that a calculated saddle before that state turns back. Otherwise it's the collisions times the chance of its likeliest reaction that leaves its central atom there. It has a range where a product can fall back or carry that atom off, or where the whole molecule, if it ignored its neighbours, would fill most sites but leaves within a second, as the further step that uses that state up takes a second or no time. Where r²SCAN+rVV10 has a by-product leave within that second, its calculated exit is the further step, and gives no range. A method that gives a member such a range has no value for it, so the tallies leave it out, and can overstate the agreement. An H that splits off on a metal is assumed not to return. rev-vdW-DF2 and optB88-vdW are close kin, so their agreement shows little. A star marks what is bound to the surface, and ·H a molecule or ligand that has taken up a hydrogen. This method's transition states missed our check against measurements: r²SCAN+rVV10 put 18 of 19, mostly of small molecules on silicon and metals, lower against the gas than experiments do, and was off by 0.38 eV on average (76% of their mean size, or 3.7 decades in a rate at 250 °C), and rev-vdW-DF2 by 0.30 eV (59%). A second check judged r²SCAN+rVV10's mean errors by pass marks that we fixed beforehand. Its measurements are mostly of small molecules, and its desorptions mostly of weakly bound ones, near 200 K. The 55 free-energy barriers to desorption from metals were 22% off, mostly too high, which passes, but is no better than guessing one value for all (rev-vdW-DF2 was 30% off, mostly too low, and misses). Without Au and Ag r²SCAN+rVV10's error is 32%, which would miss. The 31 on bare oxides and graphite were 18% off, which passes (rev-vdW-DF2 was 29% off, and misses). The 20 prefactors of desorption were 1.5 decades off, mostly too high, which only just passes, but is no better than guessing one value for all. The 16 free-energy barriers to a first reaction on metals were 26% off, mostly too low, which misses (rev-vdW-DF2 was 26% off, mostly too low, and misses). The 14 free-energy barriers to a layer's decomposition on metals were 51% off, mostly too high, which misses, and is no better than guessing one value for all (rev-vdW-DF2 was 50% off, and misses). The worst was four times too high, in a perfect layer that left its fragments no free site, and 3 more layers gave no value. The 10 chances that a precursor reacts at a collision were 4.2 decades off, too high in 8, which misses, and is no better than guessing one value for all (rev-vdW-DF2 was 4.0 decades off, too high in 8, and misses). About half of those references are our estimates from the dose that saturates a face, whereas the calculation is for its best site. The 12 chances that H₂ or CH₄ reacts at a collision with a metal were 1.6 decades off, too high in 12, which passes (rev-vdW-DF2 was 1.0 decades off, too high in 10, and passes). The 43 full layers' densities were 27% off, which misses. On metals the outcome was right for 42 of 43 molecules that react on heating, and 18 of 27 that leave whole, which misses. Another 5 of its slowest cases hadn't ended. No rate was checked for a precursor of Mo, Ru or Hf, on a native oxide, or for any precursor on a layer. Such calculations failed our test of whether they predict a measured selectivity. A kinetic rule, which we fixed beforehand, turned their energies into a call of growth on one surface, on the other, or with no selectivity. It was right for 22 of 50 published cases (44%), where always saying “no selectivity” is right for 25. Of the 25 selective cases it got 6 and had 3 backwards, and it called 9 of the other 25 selective. Where all the functionals agreed it was right for 19 of 38. On 24 further cases it got 11, as does that same guess. This tests the slabs, the energies and that rule together, and says nothing of any one energy's accuracy. The simpler comparisons of rates that are given here weren't tested themselves, and neither they nor the methods' agreement should be read as a forecast of whether or where a film grows. Each surface is one small, ideal patch, which is taken to stay as it is. A rate is that of the most reactive site that was found, however scarce, so a face with few such sites can seem as reactive as one with many. Steps, grain boundaries, dirt, later reactions, the precursor's decomposition in the gas and the growth of nuclei are left out, so a ratio of first steps' rates isn't a film's selectivity."], "members": [{"member": "MoCl₅ [molybdenum pentachloride]", "note": "By r²SCAN+rVV10, on Ta(110) the precursor binds by 8.9 eV and stays, and is assumed to be taken up at every collision, which is an upper limit, as any barrier on its way in is left out. On SiO₂ the precursor is taken up by reacting (O–H* + MoCl₅ → O–MoCl₄* + HCl), at about 10^3 s⁻¹. Its calculated uptake is at least tenfold faster on Ta(110) by r²SCAN+rVV10 and rev-vdW-DF2, but within tenfold on the two by optB88-vdW. It's over 1 s⁻¹ on both by all 3 methods. Its binding on Ta(110) has these doubts. The search for poses also met a reacted state (MoCl₅ → MoCl* + Cl* + Cl* + Cl* + Cl*) at about -10.5 eV in r²SCAN+rVV10, below the bound molecule and every product on the surface that is given. No path to it is given, so the molecule may be held more firmly than these values and rates suggest. Its reaction on SiO₂ has these doubts. Another proposed path, which might be lower, came to nothing in DFT.", "r²SCAN+rVV10": 1.0, "rev-vdW-DF2": 2.0, "optB88-vdW": 0.0}, {"member": "MoOCl₄ [tetrachlorooxomolybdenum]", "note": "By r²SCAN+rVV10, on Ta(110) the precursor is taken up by reacting (MoOCl₄ → MoOCl₃* + Cl*), at about 10^4 s⁻¹. On Ta(110) DFT didn't search for a barrier on the way to that path's start, so the rate may be too high. On SiO₂ the precursor is taken up by reacting (O–H* + MoOCl₄ → O–MoOCl₃* + HCl), at about 10^1 s⁻¹. On SiO₂ that reaction may have an easier way than the one that is given, so the rate may be too low. Its calculated uptake is at least tenfold faster on Ta(110) by all 3 methods. It's over 1 s⁻¹ on both by all 3 methods. Its binding on Ta(110) has these doubts. No bound state of the whole molecule was found, as the poses that DFT relaxed reacted. The search for poses also met a reacted state (MoOCl₄ → MoCl* + O* + Cl* + Cl* + Cl*) at about -10.6 eV in r²SCAN+rVV10, below the bound molecule and every product on the surface that is given. No path to it is given, so the molecule may be held more firmly than these values and rates suggest. Its reaction on Ta(110) has these doubts. In its product's settled form a further bond (Mo–O) is 32% longer than in the gas, and so has all but parted. Its reaction energy is that of a lower form of the product, to which no way was calculated. Its reaction on SiO₂ has these doubts. Its top is that of an earlier step, on the one way that DFT traced back from its path's start, and another way might be lower.", "r²SCAN+rVV10": 2.7, "rev-vdW-DF2": 3.6, "optB88-vdW": 2.4}, {"member": "Ru(tmm)(CO)₃ [tricarbonyl(trimethylenemethane)ruthenium]", "note": "By r²SCAN+rVV10, on Ta(110) the precursor binds by 8.3 eV and stays, and is assumed to be taken up at every collision, which is an upper limit, as any barrier on its way in is left out. On Ta(110) its bound state already has a bond far longer than in the gas, and so is partly reacted. On SiO₂ the precursor is taken up by reacting (O–H* + Ru(tmm)(CO)₃ → O–Ru(CO)₃(tmm·H)*), at about 10^-4 s⁻¹. Its calculated uptake is at least tenfold faster on Ta(110) by all 3 methods. Its binding on Ta(110) has these doubts. The bound molecule has a bond far longer than in the gas (Ru–C, by 75%), so it's only loosely called whole. Its binding, and the barriers that count from it, are those of a molecule that has already opened or partly come apart. No result was reached for scission of its Ru–CO bond, which might be fast. Its reaction on SiO₂ has these doubts. Its reaction energy is that of a lower form of the product, to which no way was calculated.", "r²SCAN+rVV10": 8.0}, {"member": "RuO₄ [ruthenium tetroxide]", "note": "By r²SCAN+rVV10, on Ta(110) the precursor is taken up by reacting (RuO₄ → Ru* + O* + O* + O* + O*, in which further bonds part too), at about 10^4 s⁻¹. On Ta(110) part of that reaction's way has no calculated top, so the rate may be too high. On SiO₂ the precursor is taken up by reacting (O–H* + RuO₄ → O–RuO₃(OH)*), at under 10^-10 s⁻¹, or at about 10^-6 s⁻¹ if that product, which can fall back, is used up at once. Its calculated uptake is at least tenfold faster on Ta(110) by all 3 methods. Its binding on Ta(110) has these doubts. No bound state of the whole molecule was found, as the poses that DFT relaxed reacted. The search for poses also met a reacted state (RuO₄ → Ru* + O* + O* + O* + O*) at about -18.4 eV in r²SCAN+rVV10, below the bound molecule and every product on the surface that is given. No path to it is given, so the molecule may be held more firmly than these values and rates suggest. Its reaction on Ta(110) has these doubts. One of its bonds parts where no saddle was located, so its saddle is that of another stage. Bonds other than its own changed too, and the energies include that. "}]}, {"quantity": "the precursor's binding energy on the first clean surface less that on the second, in eV, which is negative where the first binds it more strongly"}]}